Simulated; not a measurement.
{"formula": "LaPdSi2", "space_group": "Cmcm", "property": "optical response and colour of a metal", "method": {"name": "r²SCAN", "program": "dft", "known_error": "In our tests on 21 metals, its reflectance near 633 nm missed the measured one by 4 percentage points in the median, but by 19 to 28 in copper, TiN and AuAl₂, and in an earlier test by 38 in VN."}, "notes": ["The spectrum is that of independent particles, without local fields or spin–orbit coupling. The free electrons' damping isn't calculated, but taken as 0.1 eV. The transitions between bands are smeared by 0.1 eV, and their lifetimes, which would smooth peaks and dips, are left out.", "A reflectance is a flat surface's at normal incidence, and the colour is that of its mirror reflection in daylight. They and ε are means over polarisations. The film is free-standing and has that mean ε, and the sunlight is AM1.5G. The sphere is far smaller than the wavelength, and a value for a range is a mean over photon energy.", "r²SCAN misplaces the f levels of La, so the transitions from or to them are unreliable.", "The lowest plasmon is taken as the first energy at which ε₁ rises through zero with an ε₂ under 2, or under 5 if that zero is sharp. The strongest peak of energy loss can lie far higher. Over 8 eV ε₁ often grazes zero, so the plasmon can be many eV wide, and another zero could have counted. Its energy hasn't been tested against measurement."], "values": {"unscreened_plasma_energy_of_free_electrons_eV": 4.47, "least_unscreened_plasma_energy_over_polarisations_eV": 3.42, "polarisation_of_plasmon_and_onset": "along a", "lowest_plasmon_eV": 15.11, "interband_onset_eV": null, "reflectance_percent": {"450 nm": 45, "550 nm": 49, "633 nm": 53, "650 nm": 53}, "permittivity_at_633_nm": {"ε1": -1.0, "ε2": 16}, "interband_ε2": {"0.5 eV": 46, "0.75 eV": 29, "1 eV": 23, "1.25 eV": 20, "1.5 eV": 19, "2 eV": 15, "3 eV": 11, "5 eV": 7.5}, "plasmonic_quality_−ε1/ε2_at_633_nm": 0.06, "colour_CIELAB": {"L*": 76, "a*": 1, "b*": 4, "C*": 4}, "sunlight_absorbed_by_an_opaque_piece_percent": 44, "daylight_through_a_10_nm_film_percent": 30, "width_of_hyperbolic_range_eV": 0.0, "absorption_of_a_small_sphere_in_water_um2_per_um3": {"400 to 700 nm": 18, "700 to 1350 nm": 6.5}, "mean_interband_ε2_from_800_to_2500_nm": 26}, "structure": {"cell": {"a": 4.345, "b": 17.102, "c": 4.242}, "sites": [["La", "4c", 0, 0.1056, 0.25], ["Pd", "4c", 0, 0.3199, 0.25], ["Si", "4c", 0, 0.464, 0.25], ["Si", "4c", 0, 0.7505, 0.25]], "relaxed_in": "r²SCAN", "starting_structure": "a guess, made by putting other elements into a known structure and scaling its cell"}, "ground_state": {"method": "r²SCAN", "program": "dft", "energy_above_hull_meV_per_atom": 17, "magnetic_order": "none"}, "notes_on_the_results": {"notes": ["The free electrons' plasma energy is 4.47 eV (4.9 along a, 3.4 along b and 4.9 along c). The plasmon is given for light polarised along a, where the crystal conducts best. That polarisation's ε₁ first rises through zero at 2.46 eV, but with an ε₂ of 11 that is too damped to count as a plasmon. The lowest zero that is sharp, or has little loss, is the plasmon at 15.11 eV.", "For light polarised along a, the ε₂ of the transitions between bands is already over 1 at 0.3 eV, the lowest energy that is looked at, so no onset is given. A clear window, in which it stays under 1 just above the plasmon, is looked for only where the plasmon lies under 5 eV.", "At 633 nm, by axis, ε is −2.1 + 16i along a, 4.8 + 17i along b and −5.8 + 15i along c. Depending on the polarisation, it reflects 53% along a, 47% along b and 58% along c, a contrast of 11 points.", "The absorption of a small sphere of it in water has no strong, clear peak between 0.5 and 5 eV, but rises to 58 μm² per μm³ by 5 eV. The sphere's plasmon needs ε₁ near −3.5 and a small ε₂.", "From 1.09 eV to 6.51 eV, ε₁ is negative for one polarisation and positive for another. But to count as hyperbolic it has to be larger in size than ε₂ in both, and no such range is 0.05 eV wide. Within that stretch it comes nearest at 1.32 eV, where ε is −2.9 + 20i along a, 7.0 + 16i along b and −14 + 26i along c.", "The remaining notes are on the crystal's structure and ground state.", "The crystal's relaxation began in space group P2_1/m with 8 atoms in the primitive cell, and ended within 0.03 Å of the higher symmetry of space group Cmcm."]}, "run_times": {"this_property": ["r²SCAN single point with independent-particle optics (8 atoms, 384 k-points, 192-point k-mesh for the optics, 118 bands, k·p interpolation between the k-points): 72 s on 4 vCPUs (AMD EPYC)."]}}